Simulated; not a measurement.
{"formula": "TlGeAsO4", "space_group": "P2_1/m", "property": "relaxed structure and formation energy", "method": {"name": "r²SCAN+rVV10", "program": "our DFT code", "known_error": "On crystals of molecules or chains in our tests, it missed measured formation enthalpies by 0.07 eV per atom and volumes by 3% on average. Its competing phases and elements may have used any of our builds. Put on one zero, their energies agreed within 0.13 meV per atom in nine of ten, but about one magnetic run in fifty ended in another state."}, "notes": ["A learned potential took the relaxation's first steps, and DFT finished it. No distortion of lower symmetry was looked for, except any that an order of spins or orbitals brings, so the crystal may be unstable against one.", "The values with spin–orbit coupling rest on a further run, with no atom moved. All the others leave it out. In our tests on six compounds, our DFT code and VASP differed by 0.01 eV per atom on average in the coupling's effect on the formation energy.", "The hull is built from a list of measured and predicted phases of these elements, in the same method. Most of those were relaxed by a learned potential and then loosely by DFT, which in a few left the potential's cell as it was.", "Without spin–orbit coupling, which lowers free atoms of Tl, Pb, Bi and Po, the cohesive energy is too high.", "A label such as O1 counts that element's sites, in the structure's order.", "Our list of phases has no other structure of this formula, so none was compared.", "The gap in r²SCAN+rVV10 is typically 20 to 30% too narrow, by our tests.", "With spin–orbit coupling a gap in r²SCAN+rVV10 is usually too narrow, so it needn't be nearer the real one than the gap without."], "values": {"formation_energy_eV_per_atom": -1.386, "energy_above_hull_meV_per_atom": 99, "cohesive_energy_eV_per_atom": 4.37, "band_gap_eV": 3.38, "gap_is_direct": true, "least_direct_gap_eV": 3.38, "density_g_per_cm3": 5.55, "volume_Å3_per_atom": 17.78, "magnetic_order": "none", "formation_energy_with_spin_orbit_eV_per_atom": -1.359, "band_gap_with_spin_orbit_eV": 3.27, "least_direct_gap_with_spin_orbit_eV": 3.27, "dimensions_of_bonding": 1, "is_polar": false, "nearest_neighbours_Å": {"Ge–O": 1.7, "As–O": 1.78, "Tl–O": 2.53}, "neighbours": {"Tl": "7 O (1 at 2.53 and 6 at 2.92 to 3.28 Å) and 1 As at 3.47 Å [1 more O at 3.48 Å]", "Ge": "4 O (1 at 1.70, 2 at 1.79 and 1 at 1.80 Å) [GeO₄ tetrahedron, angles 103 to 117°]", "As": "3 O (2 at 1.78 and 1 at 1.81 Å) and 1 Tl at 3.47 Å", "O1": "1 Ge at 1.80 Å and 1 As at 1.81 Å (Ge–O–As 114°)", "O2": "1 Ge at 1.70 Å and 3 Tl (1 at 2.53 and 2 at 2.92 Å)", "O3": "1 As at 1.78 Å and 1 Ge at 1.79 Å (As–O–Ge 120°)"}, "shortest_distances_of_other_pairs_Å": {"Tl–Ge": 3.64}, "lowest_mixture_of_other_formulas": [{"formula": "TlAsO2", "space_group": "Cc", "share_of_atoms": 0.571, "formation_energy_eV_per_atom": -1.172, "structure_is_from": "our own calculations"}, {"formula": "GeO2", "space_group": "P4_2/mnm", "share_of_atoms": 0.429, "formation_energy_eV_per_atom": -1.903, "structure_is_from": "the Materials Project"}], "energy_above_that_mixture_meV_per_atom": 99}, "structure": {"cell": {"a": 6.508, "b": 5.436, "c": 7.288, "beta": 105.1}, "sites": [["Tl", "2e", 0.2313, 0.25, 0.0229], ["Ge", "2e", 0.7981, 0.25, 0.3142], ["As", "2e", 0.2693, 0.25, 0.5064], ["O", "2e", 0.0015, 0.25, 0.5345], ["O", "2e", 0.8803, 0.25, 0.1115], ["O", "4f", 0.3676, 0.0068, 0.6697]], "relaxed_in": "r²SCAN+rVV10", "before_relaxation": {"source": "a calculated one from the Alexandria database", "space_group": "P2_1/m", "cell": {"a": 7, "b": 5.534, "c": 7.742, "beta": 107.75}, "sites": [["Tl", "2e", 0.2264, 0.25, 0.0383], ["Ge", "2e", 0.8139, 0.25, 0.3015], ["As", "2e", 0.2644, 0.25, 0.5317], ["O", "2e", 0.001, 0.25, 0.5236], ["O", "2e", 0.8954, 0.25, 0.1139], ["O", "4f", 0.3465, 0.006, 0.6944]]}}, "notes_on_the_results": {"notes": ["Through its 7 O, Tl shares edges with 4 Tl, 3 Ge and 1 As, and corners with 2 Tl, 1 Ge and 2 As. Through its 4 O, Ge shares edges with 3 Tl, and corners with 1 Tl and 3 As. Through its 3 O, As shares an edge with 1 Tl, and corners with 2 Tl and 3 Ge.", "The strongest bonds, judged by their lengths, form chains, and the shortest contact between those is Tl–O at 2.92 Å.", "The formation energy is relative to hcp Tl, diamond Ge, grey As and O₂ molecules.", "No moments survive from a start with parallel spins.", "The band gap is direct, at a point near k = (0.5, 0.44, 0). Here k is in the reciprocal axes of the conventional cell."]}, "run_times": {"relaxation_and_ground_state": ["The learned potential PET-MAD, first guess at the structure, which DFT may not use (14 atoms): 21 s on 4 vCPUs (AMD EPYC).", "Our DFT code, r²SCAN+rVV10 single point, 2 runs (14 atoms): 11 s (24 k-points) and 21 s (36 k-points, spin-polarised) on 4 vCPUs (Intel Xeon).", "Our DFT code, r²SCAN+rVV10 relaxation, 2 runs (14 atoms): 10 s (150 k-points, 2 steps) and 16 s (36 k-points, 11 steps) on 16 vCPUs (Intel Xeon).", "Our DFT code, r²SCAN+rVV10 single point with band energies, 3 runs (14 atoms, 48 k-points): from 5 s (bands at 39 k-points) to 13 s (bands at 38 k-points) on 16 vCPUs, summing to 24 s.", "Our DFT code, r²SCAN+rVV10+SOC single point with band energies, 2 runs (14 atoms, 24 k-points): 13 s (bands at 13 k-points) and 31 s (with a search for the band edges over many further k-points) on 16 vCPUs (Intel Xeon).", "Together these used 29 vCPU-minutes."]}}